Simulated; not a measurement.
{"property": "hyperfine couplings of a paramagnetic defect, as ESR and ENDOR would see them", "host": "wurtzite GaN", "formula": "GaN", "defect": "Zn on a site of Ga next to a vacancy of N", "symbol": "Zn_Ga–v_N", "charge": 1, "spin_S": "1/2", "method": "Every coupling is calculated by DFT, and not measured, in the plane-wave PAW program VASP 6.6.1 (a patched build), with the tensors as in Szász, Hornos, Marsman and Gali (Phys. Rev. B 88, 075202). Each is under its method's name: the screened hybrid HSE06; DD-PBE0, an unscreened hybrid with a share of 1/ε∞ = 0.184 of exact exchange (with ε∞ from r²SCAN in our DFT code); the meta-GGA r²SCAN; or the GGA PBEsol. With less exact exchange a trapped carrier tends to spread further. The cell has 156 sites, on r²SCAN's lattice from our DFT code, with the Γ point alone, a cutoff of 405 eV and the PAW files Ga_d_GW, N and Zn_GW. The starting structure and the spin came from an earlier search over sites, shapes and spins, in r²SCAN and HSE06 in our DFT code. HSE06 relaxed it at that spin, aiming at forces under 0.05 eV/Å. Each method was then made self-consistent at that one structure and spin, from HSE06's orbitals. To show the one k-point's error, which is probably smaller in the hybrids, PBEsol was also run on a 2×2×2 Monkhorst–Pack mesh. The contact term includes VASP's perturbative term for the core's polarisation at N, which VASP finds with a GGA's potential in every method. It leaves out the frozen core's polarisation at Ga and Zn. The calculation is scalar-relativistic, with no spin–orbit coupling, and so has no g shift and no orbital term. It has no vibrations either. Nuclear spins, moments and abundances are from EasySpin's table, after Stone (IAEA INDC(NDS)-0658 and 0650). For Zn the quadrupole moment is from Stone's later table (INDC(NDS)-0833).", "lab_check": "For nuclei other than transition-metal guests' own, the method passed its check against 73 measured couplings of 45 centres: HSE06's median error in a coupling's size was 7%, with 65 within 30%. DD-PBE0's was 7%, r²SCAN's 10% and PBEsol's 19%. HSE06's median error in 16 measured quadrupole couplings' sizes was 8%, and 58 of 71 centres had the point group of their source's model. Signs weren't checked, and many of the measured values were read from abstracts or from others' tables. Another 8 measured centres have no finished calculation.", "known_error": "In tests in HSE06 on a few centres, the largest coupling of the atom with the most spin changed by up to 7% in a cell twice as large (5 centres, in SiC, AlN, Si₃N₄ and HfO₂), by up to 3% with a higher cutoff and finer grids (9 centres), and by under 1% when relaxed further (10). In the first two of those tests, weaker couplings changed by up to 11% and 6%. All of those were at the Γ point. For five more centres in smaller cells of InGaZnO₄, In₂O₃ and ZnO, three of them at a mean-value point, the higher cutoff and finer grids changed none by over 4%. In narrower gaps the spin reaches further, and the errors are larger: for Se⁺ in Si, in PBEsol, 512 sites on a mesh changed the nearest Si's coupling by about 20%, and a weaker one by over a factor of two. Each PAW file was tested on a few small radicals or free ions, against all-electron X2C in PySCF in the same functional, with the coupling's operator by our own code. Each isotope below has VASP's error in a for the worst test with s-like spin, and for the worst with pure p or d spin, whose a comes from polarisation alone, where there was such a test. Those errors are percentages of the all-electron HSE06 value, and a positive one lies on the side away from zero. With p or d spin, much of r²SCAN's and PBEsol's difference from HSE06 in a is this error in the core's treatment, so b and the atoms' spins compare the functionals more fairly. The field gradients weren't tested in that way. Quadrupole couplings of B, Zn, Ga, Ge and In may be somewhat off. Searching 61 defects again, with three times the random moves, found a lower state at 7 of their 183 stable charges (4%).", "definitions": "Couplings are for H = S·A·I, with the state's whole spin S, and include the sign of the isotope's magnetic moment. The isotropic part a is the contact term. The axial part b is half of the dipolar principal value of largest size, so an axial tensor has a + 2b along its axis and a − b across it. At g = 2, 28.0 MHz splits a line by 1 mT. Vzz is the electric field gradient's principal value of largest size, and η is |Vxx − Vyy|/|Vzz|. In the methods other than HSE06, b and Vzz are from the principal values whose axes lie nearest to HSE06's. An atom's spin is the net spin, in electrons, of all the space that is nearer to it than to any other atom, so a vacancy's is shared among its neighbours. The parts by angular momentum are those within its PAW sphere, which misses much of a diffuse orbital and can take in some of a neighbour's. Places are in Å from the defect's middle. They and the axes are in the Cartesian frame of the primitive cell below. A small v is a vacancy.", "notes": ["In the search this charge was never the lowest, at any Fermi level in the gap, so it would be seen only out of equilibrium, as after light or irradiation."], "structure_in_HSE06": {"in_words": "One Zn lies on a 4-fold site of Ga, with 3 N at 1.95 to 1.96 Å. A 4-fold site of N is empty, 2.17 Å from the Zn.", "atoms_as_element_x_y_z_spin": ["Zn 0.00 -1.02 0.36 0.09", "N -1.65 -1.75 -0.39 0.01", "N 1.65 -1.75 -0.39 0.01", "N 0.00 -0.80 2.31 0.01", "Ga -1.73 2.02 0.34 0.19", "Ga 1.73 2.02 0.34 0.19", "Ga 0.00 1.02 -2.55 0.14"]}, "spin_on_all_atoms_by_element": {"HSE06": {"Ga": 0.58, "N": 0.34, "Zn": 0.09}, "DD-PBE0": {"Ga": 0.57, "N": 0.34, "Zn": 0.09}, "r²SCAN": {"Ga": 0.55, "N": 0.37, "Zn": 0.08}, "PBEsol": {"Ga": 0.55, "N": 0.37, "Zn": 0.08}, "PBEsol on the mesh": {"Ga": 0.53, "N": 0.39, "Zn": 0.08}}, "isotopes": {"⁶⁷Zn": {"I": "5/2", "γ/2π_MHz/T": 2.669, "Q_barn": 0.122, "natural_abundance_percent": 4.1, "tests_on_radicals": {"with s-like spin": {"all_electron_a_in_HSE06_MHz": 577, "VASP's_error_percent": {"HSE06": -2, "r²SCAN": -1, "PBEsol": 0}}, "VASP's_error_in_b_in_HSE06_percent": 3}}, "⁶⁹Ga": {"I": "3/2", "γ/2π_MHz/T": 10.248, "Q_barn": 0.171, "natural_abundance_percent": 60.108, "tests_on_radicals": {"with s-like spin": {"all_electron_a_in_HSE06_MHz": 1783, "VASP's_error_percent": {"HSE06": -1, "r²SCAN": -3, "PBEsol": 0}}, "with pure p spin": {"all_electron_a_in_HSE06_MHz": -310, "VASP's_error_percent": {"HSE06": 22, "r²SCAN": 31, "PBEsol": 5}}, "VASP's_error_in_b_in_HSE06_percent": -2}}, "¹⁴N": {"I": "1", "γ/2π_MHz/T": 3.078, "Q_barn": 0.02044, "natural_abundance_percent": 99.632, "tests_on_radicals": {"with s-like spin": {"all_electron_a_in_HSE06_MHz": 127, "VASP's_error_percent": {"HSE06": 2, "r²SCAN": 13, "PBEsol": 5}}, "with pure p spin": {"all_electron_a_in_HSE06_MHz": 26.2, "VASP's_error_percent": {"HSE06": 6, "r²SCAN": 67, "PBEsol": 22}}, "VASP's_error_in_b_in_HSE06_percent": 3}}}, "about_the_shells": "No symmetry was imposed on the runs. The approximate point group has those of the crystal's operations that keep the nearby atoms within 0.07 Å (0.2 Å in a flexible network, if its bonds match), and the main spins and their couplings within 15%, in HSE06 or on a mesh if one was run. Spins and tensors are averaged over it, since the supercell and its k-point often have less symmetry than the defect. Where they split like nuclei by more than that, the group found is too low. A shell is the nuclei of one element that lie about as far from the defect's middle and whose principal values match within about 5% of the largest, by symmetry or by chance. Its values are their mean, and its place, neighbours and axis are those of one of them. Only the defect's own atoms, those with the most spin and the most strongly coupled are given, and none that lies nearly as close to the defect's image in the next cell. The values are for one frozen structure, whose spin can be gathered on fewer atoms than ESR finds. A real centre that hops or tunnels between like distortions shows their average, and one on another of the host's sites may differ.", "approximate_point_group": "Cs", "shells": [{"nucleus": "⁶⁷Zn", "count": 1, "role": "the defect's own", "place_Å": "0.00 -1.02 0.36", "from_the_nearest_atom_with_the_most_spin_Å": 3.5, "neighbours": "3 N at 1.95 to 1.96 Å", "spin_on_each_atom": {"HSE06": 0.089, "DD-PBE0": 0.088, "r²SCAN": 0.081, "PBEsol": 0.084, "PBEsol on the mesh": 0.083}, "spin_in_its_sphere_in_HSE06": {"p": 0.013, "d": 0.006}, "isotropic_a_MHz": {"HSE06": -3.73, "DD-PBE0": -3.52, "r²SCAN": -6.04, "PBEsol": 0.47, "PBEsol on the mesh": -0.84}, "axial_b_MHz": {"HSE06": 3.31, "DD-PBE0": 3.37, "r²SCAN": 3.43, "PBEsol": 3.46, "PBEsol on the mesh": 3.44}, "principal_values_in_HSE06_MHz": [-7.18, -6.89, 2.89], "axis_of_b_in_HSE06": "0.00 0.95 -0.31", "quadrupole_coupling_eQVzz/h_MHz": {"HSE06": 53.5, "DD-PBE0": 53.6, "r²SCAN": 53.4, "PBEsol": 53.2, "PBEsol on the mesh": 52.5}, "η_in_HSE06": 0.03}, {"nucleus": "⁶⁹Ga", "count": 2, "role": "the one with the most spin in HSE06", "place_Å": "1.73 2.02 0.34", "neighbours": "3 N at 1.90 Å", "spin_on_each_atom": {"HSE06": 0.19, "DD-PBE0": 0.185, "r²SCAN": 0.18, "PBEsol": 0.17, "PBEsol on the mesh": 0.174}, "spin_in_its_sphere_in_HSE06": {"s": 0.009, "p": 0.05, "d": 0.008}, "isotropic_a_MHz": {"HSE06": 144, "DD-PBE0": 146, "r²SCAN": 162, "PBEsol": 171, "PBEsol on the mesh": 153}, "axial_b_MHz": {"HSE06": 34.0, "DD-PBE0": 33.9, "r²SCAN": 34.5, "PBEsol": 32.1, "PBEsol on the mesh": 34.0}, "principal_values_in_HSE06_MHz": [212, 110, 110], "axis_of_b_in_HSE06": "0.83 0.46 0.32", "quadrupole_coupling_eQVzz/h_MHz": {"HSE06": 77.1, "DD-PBE0": 76.5, "r²SCAN": 73.9, "PBEsol": 74.2, "PBEsol on the mesh": 72.5}, "η_in_HSE06": 0.03}, {"nucleus": "⁶⁹Ga", "count": 1, "place_Å": "0.00 1.02 -2.55", "from_the_nearest_atom_with_the_most_spin_Å": 3.51, "neighbours": "3 N at 1.89 Å", "spin_on_each_atom": {"HSE06": 0.144, "DD-PBE0": 0.141, "r²SCAN": 0.135, "PBEsol": 0.132, "PBEsol on the mesh": 0.135}, "spin_in_its_sphere_in_HSE06": {"s": 0.002, "p": 0.034, "d": 0.007}, "isotropic_a_MHz": {"HSE06": 23.5, "DD-PBE0": 26.8, "r²SCAN": 33.2, "PBEsol": 52.6, "PBEsol on the mesh": 45.7}, "axial_b_MHz": {"HSE06": 24.6, "DD-PBE0": 24.6, "r²SCAN": 24.9, "PBEsol": 24.1, "PBEsol on the mesh": 25.3}, "principal_values_in_HSE06_MHz": [72.6, -1.16, -0.98], "axis_of_b_in_HSE06": "0.00 0.00 1.00", "quadrupole_coupling_eQVzz/h_MHz": {"HSE06": 87.7, "DD-PBE0": 87.1, "r²SCAN": 84.8, "PBEsol": 84.2, "PBEsol on the mesh": 83.1}, "η_in_HSE06": 0.03}, {"nucleus": "⁶⁹Ga", "count": 2, "caution": "Some of these results are doubtful; see the notes after them.", "place_Å": "-3.20 4.72 0.29", "from_the_nearest_atom_with_the_most_spin_Å": 3.08, "neighbours": "4 N at 1.93 to 1.98 Å", "spin_on_each_atom": {"HSE06": 0.004, "DD-PBE0": 0.005, "r²SCAN": 0.005, "PBEsol": 0.005, "PBEsol on the mesh": 0.004}, "spin_in_its_sphere_in_HSE06": {"s": 0.002, "p": 0.002, "d": 0.001}, "isotropic_a_MHz": {"HSE06": 29.1, "DD-PBE0": 31.0, "r²SCAN": 33.0, "PBEsol": 38.3, "PBEsol on the mesh": 15.9}, "axial_b_MHz": {"HSE06": 1.84, "DD-PBE0": 1.88, "r²SCAN": 2.01, "PBEsol": 1.89, "PBEsol on the mesh": 2.09}, "principal_values_in_HSE06_MHz": [32.8, 27.5, 27.1], "axis_of_b_in_HSE06": "0.88 -0.33 -0.34", "quadrupole_coupling_eQVzz/h_MHz": {"HSE06": 11.1, "DD-PBE0": 11.1, "r²SCAN": 10.9, "PBEsol": 11.0, "PBEsol on the mesh": 10.6}, "η_in_HSE06": 0.48, "notes_on_the_results": {"caution": ["Between the one k-point and the mesh, PBEsol differs by over a third in this shell's largest hyperfine coupling, so every method is rough there."]}}, {"nucleus": "⁶⁹Ga", "count": 1, "caution": "Some of these results are doubtful; see the notes after them.", "place_Å": "0.00 -0.83 -4.93", "from_the_nearest_atom_with_the_most_spin_Å": 6.24, "neighbours": "4 N at 1.93 to 1.99 Å", "spin_on_each_atom": {"HSE06": 0.003, "DD-PBE0": 0.003, "r²SCAN": 0.003, "PBEsol": 0.004, "PBEsol on the mesh": 0.003}, "spin_in_its_sphere_in_HSE06": {"s": 0.001, "p": 0.001, "d": 0.001}, "isotropic_a_MHz": {"HSE06": 23.2, "DD-PBE0": 25.0, "r²SCAN": 27.0, "PBEsol": 32.7, "PBEsol on the mesh": 7.92}, "axial_b_MHz": {"HSE06": 1.15, "DD-PBE0": 1.18, "r²SCAN": 1.26, "PBEsol": 1.21, "PBEsol on the mesh": 1.39}, "principal_values_in_HSE06_MHz": [25.5, 22.1, 21.9], "axis_of_b_in_HSE06": "0.00 -0.22 0.98", "quadrupole_coupling_eQVzz/h_MHz": {"HSE06": 13.0, "DD-PBE0": 12.9, "r²SCAN": 12.9, "PBEsol": 12.6, "PBEsol on the mesh": 12.3}, "η_in_HSE06": 0.46, "notes_on_the_results": {"caution": ["Between the one k-point and the mesh, PBEsol differs by over a third in this shell's largest hyperfine coupling, so every method is rough there."]}}, {"nucleus": "⁶⁹Ga", "count": 2, "caution": "Some of these results are doubtful; see the notes after them.", "place_Å": "-4.80 1.95 0.28", "from_the_nearest_atom_with_the_most_spin_Å": 3.07, "neighbours": "4 N at 1.93 to 1.98 Å", "spin_on_each_atom": {"HSE06": 0.004, "DD-PBE0": 0.004, "r²SCAN": 0.004, "PBEsol": 0.004, "PBEsol on the mesh": 0.004}, "spin_in_its_sphere_in_HSE06": {"s": 0.001, "p": 0.002, "d": 0.001}, "isotropic_a_MHz": {"HSE06": 20.8, "DD-PBE0": 22.3, "r²SCAN": 23.7, "PBEsol": 28.4, "PBEsol on the mesh": 12.8}, "axial_b_MHz": {"HSE06": 1.56, "DD-PBE0": 1.62, "r²SCAN": 1.73, "PBEsol": 1.69, "PBEsol on the mesh": 1.7}, "principal_values_in_HSE06_MHz": [24.0, 19.4, 19.1], "axis_of_b_in_HSE06": "0.73 -0.57 -0.38", "quadrupole_coupling_eQVzz/h_MHz": {"HSE06": 10.0, "DD-PBE0": 10.0, "r²SCAN": 9.87, "PBEsol": 9.94, "PBEsol on the mesh": 9.55}, "η_in_HSE06": 0.5, "notes_on_the_results": {"caution": ["Between the one k-point and the mesh, PBEsol differs by over a third in this shell's largest hyperfine coupling, so every method is rough there."]}}, {"nucleus": "⁶⁹Ga", "count": 2, "caution": "Some of these results are doubtful; see the notes after them.", "place_Å": "-1.61 1.95 -4.94", "from_the_nearest_atom_with_the_most_spin_Å": 5.28, "neighbours": "4 N at 1.93 to 2.00 Å", "spin_on_each_atom": {"HSE06": 0.004, "DD-PBE0": 0.004, "r²SCAN": 0.004, "PBEsol": 0.004, "PBEsol on the mesh": 0.004}, "spin_in_its_sphere_in_HSE06": {"s": 0.001, "p": 0.002, "d": 0.001}, "isotropic_a_MHz": {"HSE06": 19.0, "DD-PBE0": 20.5, "r²SCAN": 22.2, "PBEsol": 27.0, "PBEsol on the mesh": 9.93}, "axial_b_MHz": {"HSE06": 1.65, "DD-PBE0": 1.7, "r²SCAN": 1.82, "PBEsol": 1.75, "PBEsol on the mesh": 1.9}, "principal_values_in_HSE06_MHz": [22.3, 17.5, 17.3], "axis_of_b_in_HSE06": "-0.13 0.08 0.99", "quadrupole_coupling_eQVzz/h_MHz": {"HSE06": 15.9, "DD-PBE0": 15.8, "r²SCAN": 15.6, "PBEsol": 15.4, "PBEsol on the mesh": 15.1}, "η_in_HSE06": 0.35, "notes_on_the_results": {"caution": ["Between the one k-point and the mesh, PBEsol differs by over a third in this shell's largest hyperfine coupling, so every method is rough there."]}}, {"nucleus": "¹⁴N", "count": 2, "place_Å": "1.58 3.78 -0.36", "from_the_nearest_atom_with_the_most_spin_Å": 1.9, "neighbours": "4 Ga at 1.90 to 1.98 Å", "spin_on_each_atom": {"HSE06": 0.034, "DD-PBE0": 0.034, "r²SCAN": 0.035, "PBEsol": 0.034, "PBEsol on the mesh": 0.036}, "spin_in_its_sphere_in_HSE06": {"s": 0.002, "p": 0.021}, "isotropic_a_MHz": {"PBEsol": 5.78, "PBEsol on the mesh": 3.02}, "core's_part_of_a_in_HSE06_MHz": -1.55, "axial_b_MHz": {"HSE06": 1.7, "DD-PBE0": 1.71, "r²SCAN": 1.84, "PBEsol": 1.6, "PBEsol on the mesh": 1.8}, "principal_values_in_HSE06_MHz": [9.33, 4.24, 4.22], "axis_of_b_in_HSE06": "0.51 0.86 -0.06", "quadrupole_coupling_eQVzz/h_MHz": {"HSE06": 0.55, "DD-PBE0": 0.55, "r²SCAN": 0.56, "PBEsol": 0.54, "PBEsol on the mesh": 0.5}, "η_in_HSE06": 0.5}], "agreement_between_methods": {"about": "Each is against HSE06. The overlap is 1 − Σ|s − s′|/Σ(|s| + |s′|) over all atoms, and is 1 where their spins are the same. The counts and the mean are over the shells above that have a principal value of 5 MHz or more in HSE06, and the mean is of the changes' sizes, in the principal value whose axis lies nearest to that of HSE06's largest.", "DD-PBE0": {"overlap_of_the_atoms'_spins": 0.99, "shells_with_the_same_sign_of_a": "8 of 8", "same_strongest_shell": true, "mean_change_in_the_largest_principal_value_percent": 4}, "r²SCAN": {"overlap_of_the_atoms'_spins": 0.96, "shells_with_the_same_sign_of_a": "8 of 8", "same_strongest_shell": true, "mean_change_in_the_largest_principal_value_percent": 16}, "PBEsol": {"overlap_of_the_atoms'_spins": 0.94, "shells_with_the_same_sign_of_a": "7 of 8", "same_strongest_shell": true, "mean_change_in_the_largest_principal_value_percent": 31}}, "host_crystal": {"space_group": "P6_3mc", "primitive_cell_Å": ["3.1839 0.0000 0.0000", "-1.5920 2.7574 0.0000", "0.0000 0.0000 5.1846"], "supercell_matrix": [[3, -1, 1], [-2, -3, 2], [1, -2, -2]], "nearest_image_Å": 12.6}, "run_times": ["a rough start in PBEsol or PBEsol+U, an HSE06 relaxation, and the couplings in HSE06 and then in the three other methods, and in PBEsol on a mesh, in VASP (155 atoms): 7,771 s on 32 vCPUs (AMD EPYC)."]}